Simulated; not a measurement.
{"formula": "Ga8Al", "space_group": "I4/mmm", "property": "Bader charges", "method": {"name": "r²SCAN, with Bader's analysis of the density", "program": "our DFT code", "known_error": "In our tests on over 100 crystals, our DFT code's and VASP's mean charges of an element differed by 0.01 e in the median, and by about 0.3 e at most, in perchlorates, where our DFT code's match a calculation with all the electrons."}, "notes": ["Sites are numbered by element in the order of the structure's list, and are given only where an element's atoms differ by 0.05 e or more.", "A Bader charge is not an oxidation state: in a salt it's usually smaller, and in an alloy it also counts how the atoms share the space.", "Our own script averages the atoms' charges, and gives any maximum of the density on a bond between two like atoms of a non-metal or metalloid to those atoms.", "Electrons between the atoms, as in an electride, count as an atom's unless the density has a maximum there."], "caution": "The crystal's structure or ground state is in some doubt; see the notes after the results.", "structure": {"cell": {"a": 10.798, "c": 2.756}, "sites": [["Ga", "8h", 0.3352, 0.3352, 0], ["Ga", "8i", 0.3334, 0, 0], ["Al", "2a", 0, 0, 0]], "relaxed_in": "r²SCAN", "starting_structure": "a calculated one from the Alexandria database"}, "values": {"mean_charges_e": {"Ga": -0.07, "Al": 0.52}, "charges_of_unlike_sites_e": {"Ga1": -0.13, "Ga2": 0.0}, "mean_basin_volumes_Å3": {"Ga": 18.2, "Al": 15.1}}, "ground_state": {"method": "r²SCAN", "program": "our DFT code", "energy_above_hull_meV_per_atom": 151, "magnetic_order": "none"}, "notes_on_the_results": {"notes": ["The remaining notes are on the crystal's structure and ground state.", "The crystal's relaxation moved far from the starting structure.", "Another structure of this formula, one from Alexandria in space group P-1, lies 39 meV per atom below the crystal."]}, "run_times": {"this_property": ["Our DFT code, r²SCAN single point with Bader charges (9 atoms, 648 k-points): 19 s on 4 vCPUs (Intel Xeon)."]}}